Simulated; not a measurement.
{"formula": "Pt5AgAs", "space_group": "P4/mmm", "property": "plasma frequency and Fermi velocity", "method": {"name": "r²SCAN", "program": "The DFT code and BoltzTraP2 26.3.1", "known_error": "In our tests on 28 metals, its plasma frequencies missed the measured ones by 13% in the median and were mostly too high, most of all in the magnets Fe and FeSn, at 1.7 and 2.6 times the measured."}, "notes": ["BoltzTraP2 interpolated the bands from 1092 irreducible k-points. The sums over the Fermi surface are at 300 K, without spin–orbit coupling. The plasma frequency is Drude's, unscreened. All electrons are taken to have one mean free path λ, which isn't calculated. Correlations that make electrons heavier are left out."], "values": {"plasma_frequency_eV": 5.52, "rms_fermi_velocity_1e5_m_per_s": 5.37, "resistivity_times_mean_free_path_1e-16_ohm_m2": 9.98, "lowest_plasma_frequency_eV": 5.51, "highest_plasma_frequency_eV": 5.53, "resistivity_times_mean_free_path_along_best_axis_1e-16_ohm_m2": 9.58, "resistivity_times_mean_free_path_along_worst_axis_1e-16_ohm_m2": 10.2}, "structure": {"cell": {"a": 3.95, "c": 7.254}, "sites": [["Pt", "1a", 0, 0, 0], ["Pt", "4i", 0, 0.5, 0.2838], ["Ag", "1c", 0.5, 0.5, 0], ["As", "1b", 0, 0, 0.5]], "relaxed_in": "r²SCAN", "starting_structure": "a calculated one from the Alexandria database"}, "ground_state": {"method": "r²SCAN", "program": "dft", "energy_above_hull_meV_per_atom": 46, "magnetic_order": "none"}, "notes_on_the_results": {"notes": ["The plasma frequency is 5.51 eV in the ab plane and 5.53 along c, with a root mean square of 5.52. On their own k-mesh, these sums have 0.65 states per eV and atom at the Fermi level.", "The resistivity times λ is 10.2 × 10⁻¹⁶ Ω m² in the ab plane and 9.58 along c, with a harmonic mean of 9.98."]}, "run_times": {"this_property": ["r²SCAN single point with band energies, 2 runs (7 atoms, 384 k-points): 15 s (bands at 175 k-points) and 16 s (bands at 75 k-points) on 4 vCPUs (AMD EPYC).", "r²SCAN single point with band energies, 5 runs (7 atoms, 384 k-points): from 10 s (bands at 440 k-points) to 18 s (bands at 1,092 k-points) on 16 vCPUs (AMD EPYC), summing to 68 s.", "BoltzTraP2, band interpolation and Boltzmann transport, 4 runs (7 atoms): from 10 s (5 bands, 75 irreducible k-points) to 16 s (6 bands, 1,092 irreducible k-points) on 4 vCPUs (AMD EPYC), summing to 49 s.", "Together these used 23 vCPU-minutes."]}}